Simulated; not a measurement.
{"formula": "MgHg3Se4", "space_group": "I-42m", "property": "infrared spectrum", "method": {"name": "r²SCAN+rVV10, from the harmonic vibrations at Γ and the Born charges, with the response to a field in r²SCAN", "program": "dft", "known_error": "In our tests of r²SCAN on 200 measured infrared and Raman lines of 41 crystals, half of the frequencies were within 1.6% and nine in ten within 7%, soft ones worst, but no intensity was compared with a measurement."}, "notes": ["By symmetry, the optical modes are 2A1 + 2B1, seen in Raman spectra alone; 4B2 + 6E, seen in both Raman and infrared spectra; and A2, seen in neither.", "Only a few kinds of bond are examined in naming a mode's motion, so it may also stretch others.", "The lines are at their harmonic, transverse frequencies. Stability away from Γ wasn't calculated. Intensities are areas, averaged over directions and for a mole of the formula as it's written. A relative one has the largest as 100, and is null where symmetry forbids the line. Brackets give the direction of the field that is absorbed. Only the main shares of the kinetic energy are given.", "The values leave out spin–orbit coupling."], "caution": "Some of these results are doubtful; see the notes after them.", "values": {"infrared_active_lines": 10, "strongest_line_cm-1": null}, "structure": {"cell": {"a": 6.089, "c": 12.171}, "sites": [["Mg", "2a", 0, 0, 0], ["Hg", "2b", 0, 0, 0.5], ["Hg", "4d", 0, 0.5, 0.25], ["Se", "8i", 0.2431, 0.2431, 0.1218]], "relaxed_in": "r²SCAN+rVV10", "starting_structure": "a calculated one from the Alexandria database"}, "ground_state": {"method": "r²SCAN+rVV10", "program": "dft", "energy_above_hull_meV_per_atom": 36, "magnetic_order": "none"}, "notes_on_the_results": {"notes": ["In r²SCAN+rVV10 the least direct gap is only 0.30 eV, just under our limit of 0.3 eV, below which the response to a field may not be converged. So the spectrum's numbers are only as calculated, and none but the number of lines counts as a value.", "The second strongest line, at 151 cm⁻¹, is 85% as strong as the strongest, so a small error could make them change places.", "The Born charges, as means over directions and each element's atoms, are 1.88 for Mg, 2.87 for Hg and −2.62 for Se.", "The lowest frequency is too near zero to tell whether the crystal would distort, since for such a vibration a real one under 20 cm⁻¹ can't be told from an imaginary one.", "The highest longitudinal wave lies at 293 cm⁻¹.", "The remaining notes are on the crystal's structure and ground state.", "In r²SCAN+rVV10, a gap as narrow as this crystal's is often half the real one, or less."]}, "run_times": {"this_property": ["r²SCAN+rVV10 finite-difference Γ-point phonons with their ground state, 2 runs (8 atoms): 2.0 min (200 k-points) and 4.9 min (800 k-points) on 16 vCPUs (AMD EPYC).", "r²SCAN DFPT permittivity and Born charges with their ground state (8 atoms, 200 k-points, further k-points of its own for the field's response): 55 s on 16 vCPUs (AMD EPYC).", "Together these used 2.1 vCPU-hours."]}}